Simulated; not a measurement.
{"formula": "CdZnSi2As4", "space_group": "I-4", "property": "band gap under pressure", "method": {"name": "r²SCAN, from cells of slightly less and more volume with the shape and atoms relaxed, at 0 K", "program": "dft", "known_error": "In our tests of r²SCAN on nine mostly stiff crystals without moments, the gap's dE/d ln V was on average 1.0 eV from the measured one and its dE/dP 7 meV per GPa, though a soft crystal's error per GPa can be many times that."}, "notes": ["The remaining notes are on the crystal's structure and ground state.", "The gap in r²SCAN is typically 20 to 30% too narrow, by our tests."], "structure": {"cell": {"a": 5.753, "c": 10.969}, "sites": [["Cd", "2a", 0, 0, 0], ["Zn", "2c", 0, 0.5, 0.25], ["Si", "2b", 0, 0, 0.5], ["Si", "2d", 0, 0.5, 0.75], ["As", "8g", 0.2232, 0.2391, 0.63]], "relaxed_in": "r²SCAN", "starting_structure": "a calculated one from the Open Quantum Materials Database"}, "values": {"gap_slope_with_pressure_meV_per_GPa": 92.8, "gap_slope_with_log_volume_eV": -6.7, "least_direct_gap_slope_with_log_volume_eV": -6.7, "hydrostatic_bulk_modulus_GPa": 72.2}, "ground_state": {"method": "r²SCAN", "program": "dft", "energy_above_hull_meV_per_atom": 12, "band_gap_eV": 1.3, "magnetic_order": "none"}, "notes_on_the_results": {"notes": ["With 2% less and more volume (steps of 0.02 in ln V), and the shape and atoms relaxed, the pressure changes by +1.51 and −1.38 GPa, which is a bulk modulus of 72.2 GPa. Each 1% of volume changes a by 0.33% and c by 0.34%.", "The r²SCAN gap changes by +133 meV when squeezed and by −136 meV when stretched, so dE/d ln V is −6.70 eV and dE/dP is 92.8 meV per GPa.", "The gap stays direct, so the least direct gap has nearly the same slope."]}, "run_times": {"this_property": ["r²SCAN relaxation in a fixed cell, 5 runs (8 atoms, 200 k-points): from 9 s to 28 s (both of those: 3 steps) on 16 vCPUs, summing to 64 s.", "r²SCAN single point with band energies, 3 runs (8 atoms, 4×4×4 k-mesh, bands at 44 k-points): 15 to 17 s each on 4 vCPUs (AMD EPYC), summing to 48 s.", "Together these used 20 vCPU-minutes."]}}